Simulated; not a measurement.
{"series": "Core levels after adsorption of the compounds M(NMe2)4 on bare NiSi(010), in the setting Pnma, whose b is the shortest axis", "what_changes": "the central atom M", "about": "These values are gathered from the members' own records, and the series may have further members that aren't given here. A pair of members is compared in the methods that have both. The methods disagree on it if two put it in opposite orders, each by more than any stated margin, and it's otherwise too close to tell if one is within that margin. Signs are counted likewise. A percentage is null where the mean size is within the margin. Agreement between methods doesn't show that they're right.", "quantities": [{"quantity": "shift of the named atom's line from the free molecule's, in eV", "methods_and_checks": ["Plane-wave PAW DFT in VASP 6.6.1, as the difference of total energies with and without a core hole, corrected on a surface for the hole's periodic images. Each functional takes the same structure, which r²SCAN+rVV10 in our DFT code relaxed, mostly from a learned potential's proposal. Each element's binding energies are tied to one measured line, so the functionals' agreement on their size shows little, and it's their changes between members that test them. The runs have a frozen core, and on our test molecules r²SCAN's 2p shifts of Al, Si, P and S were on average 6 to 7% larger than all-electron PySCF's, by up to 0.6 eV, and some metals' were off by as large a share or more. A small shift whose initial- and final-state parts nearly cancel can be off by a larger one. A member with unlike atoms of an element gives the sort that its note names. Unless the quantity names an element, that atom can be of another element from one member to the next, as the one that binds comes first. Outside metals each face has its own zero, its vacuum level, so a change of binding energy between faces includes that of their potentials, and spectra wouldn't show it as it stands. Members can differ in their site and coverage, and their own records have the known errors."], "members": [{"member": "Zr(NMe2)4", "note": "3d5/2 of Zr in Zr(NMe2)4, bonded to 4 N, and to Ni and Si of the surface; counted from free Zr(NMe2)4's Zr bonded to 4 N; its own record has a doubt; its sort is unchecked against measurements", "r²SCAN": 0.08, "RPBE": -0.1, "PBEsol": 0.09}, {"member": "Sn(NMe2)4", "note": "3d5/2 of Sn in Sn(NMe2)4, bonded to 4 N, and to Si and Ni of the surface; counted from free Sn(NMe2)4's Sn bonded to 4 N; its sort is unchecked against measurements", "r²SCAN": -1.59, "RPBE": -1.65, "PBEsol": -1.52}, {"member": "Hf(NMe2)4", "note": "4f7/2 of Hf in Hf(NMe2)4, bonded to 4 N, and to Si and Ni of the surface; counted from free Hf(NMe2)4's Hf bonded to 4 N; its own record has a doubt; its sort is unchecked against measurements", "r²SCAN": 0.43, "RPBE": 0.27, "PBEsol": 0.42}], "agreement": {"margin": 0.1, "all methods": {"on_each_member's_sign": {"agree": 2, "disagree": 0, "too_close_to_tell": 1}, "on_each_pair's_order": {"agree": 3, "disagree": 0}}, "RPBE against r²SCAN": {"on_each_member's_sign": {"agree": 2, "disagree": 0, "too_close_to_tell": 1}, "on_each_pair's_order": {"agree": 3, "disagree": 0}, "mean_difference": -0.133, "mean_absolute_difference_as_percent_of_the_mean_size": 19.0, "mean_absolute_difference_in_changes_between_members_as_percent_of_their_mean_size": 5.9}, "PBEsol against r²SCAN": {"on_each_member's_sign": {"agree": 2, "disagree": 0, "too_close_to_tell": 1}, "on_each_pair's_order": {"agree": 3, "disagree": 0}, "mean_difference": 0.0233, "mean_absolute_difference_as_percent_of_the_mean_size": 4.3, "mean_absolute_difference_in_changes_between_members_as_percent_of_their_mean_size": 4.0}}}, {"quantity": "N 1s binding energy from the Fermi level, in eV", "methods_and_checks": ["Plane-wave PAW DFT in VASP 6.6.1, as the difference of total energies with and without a core hole, corrected on a surface for the hole's periodic images. Each functional takes the same structure, which r²SCAN+rVV10 in our DFT code relaxed, mostly from a learned potential's proposal. Each element's binding energies are tied to one measured line, so the functionals' agreement on their size shows little, and it's their changes between members that test them. The runs have a frozen core, and on our test molecules r²SCAN's 2p shifts of Al, Si, P and S were on average 6 to 7% larger than all-electron PySCF's, by up to 0.6 eV, and some metals' were off by as large a share or more. A small shift whose initial- and final-state parts nearly cancel can be off by a larger one. A member with unlike atoms of an element gives the sort that its note names. Unless the quantity names an element, that atom can be of another element from one member to the next, as the one that binds comes first. Outside metals each face has its own zero, its vacuum level, so a change of binding energy between faces includes that of their potentials, and spectra wouldn't show it as it stands. Members can differ in their site and coverage, and their own records have the known errors."], "members": [{"member": "Zr(NMe2)4", "note": "1s of N in Zr(NMe2)4, bonded to 2 C and Zr, and to Si of the surface; its own record has a doubt; its sort is unchecked against measurements", "r²SCAN": 399.02, "RPBE": 399.01, "PBEsol": 399.15}, {"member": "Sn(NMe2)4", "note": "1s of N in Sn(NMe2)4, bonded to 2 C and Sn, and to Ni of the surface; its sort is unchecked against measurements", "r²SCAN": 397.25, "RPBE": 397.36, "PBEsol": 397.53}, {"member": "Hf(NMe2)4", "note": "1s of N in Hf(NMe2)4, bonded to 2 C and Hf, and to Si of the surface; its own record has a doubt; its sort is unchecked against measurements", "r²SCAN": 399.05, "RPBE": 399.05, "PBEsol": 399.19}], "agreement": {"margin": 0.1, "all methods": {"on_each_member's_sign": {"agree": 3, "disagree": 0}, "on_each_pair's_order": {"agree": 2, "disagree": 0, "too_close_to_tell": 1}}, "RPBE against r²SCAN": {"on_each_member's_sign": {"agree": 3, "disagree": 0}, "on_each_pair's_order": {"agree": 2, "disagree": 0, "too_close_to_tell": 1}, "mean_difference": 0.0333, "mean_absolute_difference_as_percent_of_the_mean_size": 0.0, "mean_absolute_difference_in_changes_between_members_as_percent_of_their_mean_size": 6.7}, "PBEsol against r²SCAN": {"on_each_member's_sign": {"agree": 3, "disagree": 0}, "on_each_pair's_order": {"agree": 2, "disagree": 0, "too_close_to_tell": 1}, "mean_difference": 0.183, "mean_absolute_difference_as_percent_of_the_mean_size": 0.0, "mean_absolute_difference_in_changes_between_members_as_percent_of_their_mean_size": 8.3}}}, {"quantity": "C 1s binding energy from the Fermi level, in eV", "methods_and_checks": ["Plane-wave PAW DFT in VASP 6.6.1, as the difference of total energies with and without a core hole, corrected on a surface for the hole's periodic images. Each functional takes the same structure, which r²SCAN+rVV10 in our DFT code relaxed, mostly from a learned potential's proposal. Each element's binding energies are tied to one measured line, so the functionals' agreement on their size shows little, and it's their changes between members that test them. The runs have a frozen core, and on our test molecules r²SCAN's 2p shifts of Al, Si, P and S were on average 6 to 7% larger than all-electron PySCF's, by up to 0.6 eV, and some metals' were off by as large a share or more. A small shift whose initial- and final-state parts nearly cancel can be off by a larger one. A member with unlike atoms of an element gives the sort that its note names. Unless the quantity names an element, that atom can be of another element from one member to the next, as the one that binds comes first. Outside metals each face has its own zero, its vacuum level, so a change of binding energy between faces includes that of their potentials, and spectra wouldn't show it as it stands. Members can differ in their site and coverage, and their own records have the known errors."], "members": [{"member": "Zr(NMe2)4", "note": "1s of C in Zr(NMe2)4, bonded to 3 H and N; its own record has a doubt; its sort is unchecked against measurements", "r²SCAN": 285.94, "RPBE": 285.94, "PBEsol": 285.92}, {"member": "Sn(NMe2)4", "note": "1s of C in Sn(NMe2)4, bonded to 3 H and N; its own record has a doubt; its sort is unchecked against measurements", "r²SCAN": 285.18, "RPBE": 285.22, "PBEsol": 285.21}, {"member": "Hf(NMe2)4", "note": "1s of C in Hf(NMe2)4, bonded to 3 H and N; its own record has a doubt; its sort is unchecked against measurements", "r²SCAN": 286.02, "RPBE": 286.04, "PBEsol": 286.0}], "agreement": {"margin": 0.1, "all methods": {"on_each_member's_sign": {"agree": 3, "disagree": 0}, "on_each_pair's_order": {"agree": 2, "disagree": 0, "too_close_to_tell": 1}}, "RPBE against r²SCAN": {"on_each_member's_sign": {"agree": 3, "disagree": 0}, "on_each_pair's_order": {"agree": 2, "disagree": 0, "too_close_to_tell": 1}, "mean_difference": 0.02, "mean_absolute_difference_as_percent_of_the_mean_size": 0.0, "mean_absolute_difference_in_changes_between_members_as_percent_of_their_mean_size": 4.8}, "PBEsol against r²SCAN": {"on_each_member's_sign": {"agree": 3, "disagree": 0}, "on_each_pair's_order": {"agree": 2, "disagree": 0, "too_close_to_tell": 1}, "mean_difference": -0.00333, "mean_absolute_difference_as_percent_of_the_mean_size": 0.0, "mean_absolute_difference_in_changes_between_members_as_percent_of_their_mean_size": 6.0}}}, {"quantity": "shift from the substrate's own line, of a surface atom that the species has changed, in eV", "methods_and_checks": ["Plane-wave PAW DFT in VASP 6.6.1, as the difference of total energies with and without a core hole, corrected on a surface for the hole's periodic images. Each functional takes the same structure, which r²SCAN+rVV10 in our DFT code relaxed, mostly from a learned potential's proposal. Each element's binding energies are tied to one measured line, so the functionals' agreement on their size shows little, and it's their changes between members that test them. The runs have a frozen core, and on our test molecules r²SCAN's 2p shifts of Al, Si, P and S were on average 6 to 7% larger than all-electron PySCF's, by up to 0.6 eV, and some metals' were off by as large a share or more. A small shift whose initial- and final-state parts nearly cancel can be off by a larger one. A member with unlike atoms of an element gives the sort that its note names. Unless the quantity names an element, that atom can be of another element from one member to the next, as the one that binds comes first. Outside metals each face has its own zero, its vacuum level, so a change of binding energy between faces includes that of their potentials, and spectra wouldn't show it as it stands. Members can differ in their site and coverage, and their own records have the known errors."], "members": [{"member": "Zr(NMe2)4", "note": "2p3/2 of surface Ni bonded to 4 Si, and to Zr of the species; its own record has a doubt; its sort is unchecked against measurements", "r²SCAN": -0.63, "RPBE": -0.6, "PBEsol": -0.6}, {"member": "Sn(NMe2)4", "note": "2p3/2 of surface Ni bonded to 4 Si, and to N of the species; its sort is unchecked against measurements", "r²SCAN": -0.73, "RPBE": -0.71, "PBEsol": -0.69}, {"member": "Hf(NMe2)4", "note": "2p3/2 of surface Ni bonded to 4 Si, and to Hf of the species; its own record has a doubt; its sort is unchecked against measurements", "r²SCAN": -0.66, "RPBE": -0.63, "PBEsol": -0.64}], "agreement": {"margin": 0.1, "all methods": {"on_each_member's_sign": {"agree": 3, "disagree": 0}, "on_each_pair's_order": {"agree": 0, "disagree": 0, "too_close_to_tell": 3}}, "RPBE against r²SCAN": {"on_each_member's_sign": {"agree": 3, "disagree": 0}, "on_each_pair's_order": {"agree": 0, "disagree": 0, "too_close_to_tell": 3}, "mean_difference": 0.0267, "mean_absolute_difference_as_percent_of_the_mean_size": 4.0, "mean_absolute_difference_in_changes_between_members_as_percent_of_their_mean_size": null}, "PBEsol against r²SCAN": {"on_each_member's_sign": {"agree": 3, "disagree": 0}, "on_each_pair's_order": {"agree": 0, "disagree": 0, "too_close_to_tell": 3}, "mean_difference": 0.03, "mean_absolute_difference_as_percent_of_the_mean_size": 4.5, "mean_absolute_difference_in_changes_between_members_as_percent_of_their_mean_size": null}}}]}